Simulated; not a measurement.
{"formula": "TiSn4O10", "space_group": "P-1", "property": "elastic stiffness", "method": {"name": "r²SCAN, from the stresses under strains of about 1% with the atoms relaxed, at 0 K", "program": "dft", "known_error": "In our tests of r²SCAN on semiconductors and insulators without moments, the bulk modulus was typically 6% from the measured one (167 crystals), and the shear modulus 4%, mostly too high (57)."}, "notes": ["The constants are the independent ones, in Voigt's notation, with x along a and y in the plane of a and b.", "The first three moduli are a polycrystal's, as Hill's means of Reuss's and Voigt's bounds, and they give the sound speeds and the Debye temperature. The hydrostatic bulk modulus is a single crystal's, in the limit of zero pressure. The minimum conductivity is Cahill's estimate of what vibrations alone would carry in the same solid fully disordered, at high temperature, and isn't the crystal's.", "An elastically stable crystal can still have unstable vibrations.", "The values leave out spin–orbit coupling.", "The remaining notes are on the crystal's structure and ground state.", "The gap in r²SCAN is typically 20 to 30% too narrow, by our tests."], "values": {"bulk_modulus_GPa": 212, "shear_modulus_GPa": 102, "young_modulus_GPa": 264, "poisson_ratio": 0.29, "elastically_stable": true, "elastic_constants_GPa": {"C11": 265, "C12": 172, "C13": 163, "C22": 320, "C23": 149, "C33": 390, "C44": 100, "C55": 137, "C66": 177, "C14": 10.5, "C15": -1.4, "C16": -2.3, "C24": -44.1, "C25": 3.2, "C26": -4.0, "C34": -40.7, "C35": -4.7, "C36": 1.5, "C45": -1.9, "C46": 0.9, "C56": 48.6}, "density_g_per_cm3": 6.43, "hydrostatic_bulk_modulus_GPa": 208, "bulk_modulus_bounds_GPa": [208, 216], "shear_modulus_bounds_GPa": [88.2, 116], "universal_anisotropy_index": 1.6, "bulk_over_shear_modulus": 2.08, "young_moduli_along_x_y_z_GPa": [135, 181, 266], "linear_compressibilities_along_x_y_z_per_TPa": [1.88, 1.68, 1.25], "longitudinal_sound_speed_km_per_s": 7.36, "transverse_sound_speed_km_per_s": 3.98, "mean_sound_speed_km_per_s": 4.44, "debye_temperature_K": 582, "minimum_lattice_thermal_conductivity_W_per_m_K": 1.6}, "structure": {"cell": {"a": 4.732, "b": 5.679, "c": 13.373, "alpha": 78.88, "beta": 89.95, "gamma": 89.94}, "sites": [["Ti", "2i", 0, 0.3982, 0.8014], ["Sn", "1a", 0, 0, 0], ["Sn", "1e", 0.5, 0.5, 0], ["Sn", "2i", 0, 0.7963, 0.6016], ["Sn", "2i", 0.4977, 0.3003, 0.6025], ["Sn", "2i", 0.4998, 0.1015, 0.1995], ["O", "2i", 0.1895, 0.3236, 0.9343], ["O", "2i", 0.1914, 0.5253, 0.3325], ["O", "2i", 0.1911, 0.7026, 0.7435], ["O", "2i", 0.1907, 0.9063, 0.142], ["O", "2i", 0.1909, 0.1184, 0.5399], ["O", "2i", 0.2937, 0.2161, 0.7413], ["O", "2i", 0.2939, 0.4177, 0.1385], ["O", "2i", 0.3067, 0.6175, 0.5387], ["O", "2i", 0.3121, 0.0229, 0.3395], ["O", "2i", 0.3115, 0.8219, 0.9409]], "relaxed_in": "r²SCAN", "starting_structure": "a calculated one from the Materials Project"}, "ground_state": {"method": "r²SCAN", "program": "dft", "energy_above_hull_meV_per_atom": 21, "magnetic_order": "none"}, "run_times": {"this_property": ["r²SCAN relaxation in a fixed cell for the elastic constants, 4 runs (30 atoms, 50 k-points): from 86 s (5 steps) to 5.2 min (4 steps) on 4 vCPUs, summing to 10 min.", "r²SCAN relaxation in a fixed cell for the elastic constants, 3 runs (30 atoms, 50 k-points): from 30 s (5 steps) to 32 s (4 steps) on 16 vCPUs, summing to 93 s.", "r²SCAN relaxation in a fixed cell for the elastic constants, 5 runs (30 atoms, 50 k-points): from 4 s to 4 s (both of those: 5 steps) on one H100 GPU, summing to 20 s.", "Together these used 66 vCPU-minutes and 20 s of an H100."]}}